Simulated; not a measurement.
{"formula": "Ba3HoRu2O9", "space_group": "P6_3/mmc", "property": "band gap", "method": {"name": "HSE06, without phonons or spin–orbit coupling", "program": "our DFT code", "known_error": "In our one test on a magnet of a 4d or 5d metal HSE06's gap was about 2 eV wider than the measured one, and in 44 magnetic insulators of 3d metals it missed by 0.7 eV on average."}, "notes": ["Real 4f levels can lie within the gap, and absorb light below it.", "The remaining notes are on the crystal's structure and ground state.", "Ho is calculated as trivalent, with its 4f electrons held in the core, so their moment and levels are left out. Its PAW file is pslibrary's, regenerated with an added f projector that was set by agreement with VASP.", "r²SCAN can choose the wrong magnetic order, or give one to a crystal that really has none."], "caution": "The crystal's structure or ground state is in some doubt; see the notes after the results.", "values": {"band_gap_eV": 1.6, "gap_type": "indirect", "valence_top_at": "H", "conduction_bottom_at": "A", "least_direct_gap_eV": 1.7, "least_direct_gap_at": "M"}, "structure": {"cell": {"a": 5.903, "c": 14.422}, "sites": [["Ba", "2b", 0, 0, 0.25], ["Ba", "4f", "1/3", "2/3", 0.0974], ["Ho", "2a", 0, 0, 0], ["Ru", "4f", "1/3", "2/3", 0.6615], ["O", "6h", 0.5111, 0.0222, 0.25], ["O", "12k", 0.1754, 0.3508, 0.5881]], "relaxed_in": "r²SCAN", "starting_structure": "a measured one from the Crystallography Open Database"}, "ground_state": {"method": "r²SCAN", "program": "our DFT code", "energy_above_hull_meV_per_atom": 0, "band_gap_eV": 0.68, "magnetic_order_without_4f_moments": "antiferromagnetic"}, "notes_on_the_results": {"notes": ["The remaining notes are on the crystal's structure and ground state.", "The ground state leaves out spin–orbit coupling, which is strong on Ru, and can change or remove the moments, and with them the order and any gap."]}, "run_times": {"this_property": ["Our DFT code, HSE06 single point with band energies (30 atoms, 32 k-points, bands at 3 k-points, spin-polarised): 12 min on 16 vCPUs (AMD EPYC)."]}}